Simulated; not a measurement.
{"formula": "Bi2WO6", "space_group": "Pca2_1", "property": "the gap and the moments in HISS, a hybrid with two range separations", "method": {"name": "a middle-range hybrid, starting from the crystal as relaxed in r²SCAN", "program": "dft", "run_in": "HISS", "in_general": "HISS has exact exchange only at middle range (Lucero et al., 2012). Spin–orbit coupling and zero-point motion are left out. Allowing for those, in our tests it usually beat HSE06 in main-group semiconductors above 1.5 eV (tetrahedral ones mostly within 0.3), copper and silver halides, and wide-gap ionic crystals, though there it stays too narrow. Narrower gaps were too wide, and transition-metal oxides' by up to 3 eV. The DFT code gives the levels and the moments, and our own scripts find the band edges among them.", "caveats": ["Spin–orbit coupling, which is left out, may narrow this gap. In our tests on 266 insulators with bismuth, pooled over methods from PBE and r²SCAN to hybrids and G₀W₀, it took 0.45 eV off the gap in the median, and up to 1.7.", "The authors of HISS fitted its three parameters partly to the band gaps of a small set of solids, and this crystal may have been among them."]}, "notes": ["The DFT code calculated the crystal as relaxed in r²SCAN, with no atom moved, in HISS, which has exact exchange only at middle range, on PBE: at most 36%, where two electrons are 0.8 Å apart, and none where they meet or are far apart."], "structure": {"cell": {"a": 5.48, "b": 16.569, "c": 5.5}, "sites": [["Bi", "4a", 0.0228, 0.0768, 0], ["Bi", "4a", 0.0242, 0.5768, 0.4917], ["W", "4a", -0.0042, 0.7503, 0.0297], ["O", "4a", 0.0701, 0.1422, 0.6092], ["O", "4a", 0.0755, 0.643, 0.0977], ["O", "4a", 0.2149, 0.7694, 0.7952], ["O", "4a", 0.2283, 0.2688, 0.8498], ["O", "4a", 0.2356, 1.0003, 0.2863], ["O", "4a", 0.2352, 0.5005, 0.7766]], "relaxed_in": "r²SCAN", "starting_structure": "a measured one from the Crystallography Open Database"}, "values": {"band_gap_by_HISS_in_eV": 3.85, "excess_of_the_least_direct_gap_over_the_band_gap_by_HISS_in_eV": 0}, "notes_on_the_results": {"notes": ["Band gap (HISS): 3.85 eV, direct, at Γ. Spin–orbit coupling, which is left out, may narrow this gap. In our tests on 266 insulators with bismuth, pooled over methods from PBE and r²SCAN to hybrids and G₀W₀, it took 0.45 eV off the gap in the median, and up to 1.7. r²SCAN's own gap is 2.57 eV, and direct."]}, "run_times": {"this_calculation": ["HISS single point with band energies (36 atoms, 18 k-points, bands at 7 k-points): 6.3 min on 16 vCPUs (AMD EPYC)."]}}